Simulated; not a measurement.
{"formula": "ScHfS3", "space_group": "P-6c2", "property": "relaxed structure and formation energy", "method": {"name": "r²SCAN", "program": "dft", "known_error": "On compounds other than oxides and halides in our tests, it missed measured formation enthalpies by 0.06 eV per atom and volumes by 1.6% on average. Its competing phases and elements may have used any of our builds. Put on one zero, their energies agreed within 0.13 meV per atom in nine of ten, but about one magnetic run in fifty ended in another state."}, "notes": ["A learned potential took the relaxation's first steps, and DFT finished it. No distortion of lower symmetry was looked for, except any that an order of spins or orbitals brings, so the crystal may be unstable against one.", "The values with spin–orbit coupling rest on a further run, with no atom moved. All the others leave it out.", "The hull is built from a list of measured and predicted phases of these elements, in the same method. Most of those were relaxed by a learned potential and then loosely by DFT, which in a few left the potential's cell as it was.", "In our tests the cohesive energies of 22 transition metals missed by 0.4 eV per atom on average, and a compound carries its elements' errors in proportion.", "The states at the Fermi level are averaged over about 0.1 eV.", "The formation energy is relative to hcp Sc (ferromagnetic in r²SCAN, unlike the real metal; the moments lower that metal by about 40 meV per Sc atom), hcp Hf and orthorhombic S₈.", "Our list of phases has no other structure of this formula, so none was compared."], "values": {"formation_energy_eV_per_atom": -1.916, "energy_above_hull_meV_per_atom": 75, "cohesive_energy_eV_per_atom": 5.77, "band_gap_eV": 0.0, "states_at_fermi_level_per_eV_per_atom": 0.21, "unenhanced_sommerfeld_coefficient_mJ_per_K2_per_mol_of_atoms": 0.5, "density_g_per_cm3": 4.95, "volume_Å3_per_atom": 21.44, "magnetic_order": "none", "formation_energy_with_spin_orbit_eV_per_atom": -1.915, "band_gap_with_spin_orbit_eV": 0.0, "states_at_fermi_level_with_spin_orbit_per_eV_per_atom": 0.21, "dimensions_of_bonding": 3, "is_polar": false, "nearest_neighbours_Å": {"Hf–S": 2.57, "Sc–S": 2.59}, "neighbours": {"Sc": "6 S at 2.59 Å and 2 Sc at 3.11 Å [ScS₆ octahedron, angles 88 to 95°]", "Hf": "6 S at 2.57 Å and 2 Hf at 3.11 Å [HfS₆ octahedron, angles 87 to 95°]", "S": "2 Hf at 2.57 Å and 2 Sc at 2.59 Å"}, "shortest_distances_of_other_pairs_Å": {"Sc–Hf": 3.64}, "lowest_mixture_of_other_formulas": [{"formula": "ScHf4S8", "space_group": "R-3m", "share_of_atoms": 0.65, "formation_energy_eV_per_atom": -1.87, "structure_is_by_analogy": true}, {"formula": "Sc3S4", "space_group": "C2/m", "share_of_atoms": 0.35, "formation_energy_eV_per_atom": -2.217, "structure_is_by_analogy": true}], "energy_above_that_mixture_meV_per_atom": 75}, "structure": {"cell": {"a": 6.311, "c": 6.216}, "sites": [["Sc", "2a", 0, 0, 0], ["Hf", "2c", "1/3", "2/3", 0], ["S", "6k", 0.0153, 0.3365, 0.25]], "relaxed_in": "r²SCAN", "before_relaxation": {"source": "a calculated one from the Alexandria database", "space_group": "P-6c2", "cell": {"a": 6.336, "c": 6.255}, "sites": [["Sc", "2a", 0, 0, 0], ["Hf", "2c", "1/3", "2/3", 0], ["S", "6k", 0.018, 0.3363, 0.25]]}}, "notes_on_the_results": {"notes": ["Through its 6 S, Sc shares faces with 2 Sc, edges with 3 Hf, and corners with 6 Hf. Through its 6 S, Hf shares faces with 2 Hf, edges with 3 Sc, and corners with 6 Sc.", "No lower state came from starting with parallel or opposed spins.", "Its electrons could fill whole bands, but these overlap the next by at least 1.32 eV."]}, "run_times": {"relaxation_and_ground_state": ["The learned potential PET-MAD, first guess at the structure, which DFT may not use (10 atoms): 11 s on 4 vCPUs (AMD EPYC).", "r²SCAN single point, 7 runs (10 atoms): from 13 s (6×6×6 k-mesh, light settings) to 32 s (6×6×6 k-mesh, spin-polarised, light settings) on 4 vCPUs (Intel Xeon), summing to 2.6 min.", "r²SCAN single point, 4 runs (20 atoms, 108 k-points, spin-polarised, light settings): 21 to 42 s each on 16 vCPUs (Intel Xeon), summing to 2.4 min.", "r²SCAN relaxation (10 atoms, 6×6×6 k-mesh, 5 steps): 24 s on 4 vCPUs (Intel Xeon).", "r²SCAN relaxation (10 atoms, 8×8×8 k-mesh, 6 steps): 14 s on 16 vCPUs (Intel Xeon).", "r²SCAN single point with band energies (10 atoms, 7×7×7 k-mesh, bands at 120 k-points): 22 s on 16 vCPUs (Intel Xeon).", "r²SCAN single point with density of states (10 atoms, 5×5×5 k-mesh, 10×10×10 k-mesh for the density of states): 31 s on 4 vCPUs (Intel Xeon).", "r²SCAN+SOC single point with density of states (10 atoms, 5×5×5 k-mesh, 10×10×10 k-mesh for the density of states): 12 s on 16 vCPUs (AMD EPYC).", "Together these used 66 vCPU-minutes."]}}